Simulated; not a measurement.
{"material": "amorphous SiO₂/largely crystalline HfO₂ with an oxide layer of 50% Li and 50% Lu", "family": "dipole layers between amorphous silica and largely crystalline hafnia", "design": {"dopant": "Li", "codopant": "Lu", "share": 50}, "added_cations_1e14_per_cm2": {"Li": 3.63, "Lu": 3.63}, "method": "Learned potentials made this structure. NEP89 quenched the two films, and PET-MAD relaxed them, and then, with every mass set to 25 u, melted the middle of the stack at 5000 K, held it at 3200 K for 4.5 ps, cooled it to 1400 K in 9 ps and then to 100 K, and relaxed it. r²SCAN at 500 eV (PAW, Γ point, dipole correction) then relaxed it for up to 12 steps, towards 0.12 eV/Å. Atoms tagged 0 stayed where the potentials put them, and those tagged 2 moved as one body. The undoped stacks' and crystalline oxides' values were calculated beforehand in the DFT code, with the same PAW files. A threshold shift is the vacuum step of a blank, which is the same stack with a layer of HfO₂, less this stack's.", "check_against_measurements": "This method missed its check: for six elements, differences between mean shifts were 0.32 V off, where 0.25 was allowed and predicting no change gives 0.44. That supports a large change's direction, and not its size. The other quantities are unchecked. No measured shift was compared for Li. No measured shift was compared for Lu.", "limits": "There is no silicon channel, gate metal or fixed charge, and the layer was put at the interface by hand. The potentials have no explicit long-range electrostatics. PET-MAD's energies favour large dipoles more than r²SCAN's do, so it probably exaggerates differences between layers. The slab's free faces can set its gap. The melt's height is fixed by an assumed volume for each oxide, which the added thickness mostly repeats.", "note": "This is one small glass. Its step scatters from glass to glass by 0.6 to 1.2 V, depending on the layer, so only the mean of many is a prediction. A state's shares are as the DFT code divides it among the atoms, and another division would give other shares.", "zero_of_the_shifts": "The blank only adds HfO₂ to HfO₂, which should shift nothing, yet its vacuum step lies 0.26 ± 0.05 V from that of the stack with no layer, for an unknown cause. So the zero of these shifts is unsure by about that much, and those from the blank were mostly more negative than the measured ones.", "threshold_shift_of_all_cells_V": {"mean": -0.632, "standard_error": 0.084, "cells": 128, "mean_from_the_stack_with_no_layer": -0.367}, "r2SCAN": {"vacuum_step_hafnia_less_silica_eV": -0.55, "slab_gap_eV": 4.142, "highest_filled_state_shares": {"Si": 0.0, "O": 0.84, "Hf": 0.02, "Li": 0.0, "Lu": 0.13}, "lowest_empty_state_shares": {"Si": 0.2, "O": 0.64, "Hf": 0.03, "Li": 0.03, "Lu": 0.1}, "threshold_shift_V": -1.291, "largest_force_left_eV_per_angstrom": 0.096, "dopants": {"Li": {"effective_coordination_number": 3.33, "oxygen_bond_angstrom": 2.023, "share_of_its_oxygens_on_Si": 0.8, "share_of_its_oxygens_on_Hf": 0.47}, "Lu": {"effective_coordination_number": 5.1, "oxygen_bond_angstrom": 2.194, "share_of_its_oxygens_on_Si": 0.5, "share_of_its_oxygens_on_Hf": 0.5}}, "Si_O_Si_bridges": 42, "oxygens_on_one_Si": 12, "O_O_bonds": 0}, "structure_from_the_learned_potentials": {"cell_angstrom": [10.5, 10.5, 28.0], "elements": "Si O O O O Si Si O O O Si O Si O O Si Si O Si Si O O O O O O O Si O O Si O O O O O O O Si O Si Si O O Si O Si O O O O Si O O O O Si O O O Si O O Si O O Si O O Si Si Si O O O O Hf O O Hf Hf O O O O O Hf O O O O O Hf O O O Hf O O O O O O Hf O O Hf Hf Hf O O O O O Hf O O Hf Hf Hf O O Hf O O Hf O O O O Hf Hf O O Hf O Hf O Hf Hf O Hf Hf O Li Lu Lu O O O Lu Li O Li O Lu O O O Li", "tags": "1111101001001000110101010100110100111100100110101001001000011110010110111121112112111211121211222122111121221212211111122222212121221122221222221111111111111111", "positions_angstrom": [[5.571, 4.274, 14.695], [7.405, 9.323, 15.248], [3.145, 8.853, 9.576], [8.01, 0.46, 13.365], [4.214, 3.957, 15.53], [1.683, 9.349, 5.766], [9.288, 6.654, 9.52], [3.358, 4.165, 8.362], [4.925, 0.256, 5.524], [8.648, 7.683, 10.636], [9.61, 0.079, 5.951], [5.833, 0.377, 7.991], [3.098, 1.735, 11.072], [0.012, 7.313, 8.643], [5.95, 8.423, 5.194], [5.747, 9.278, 8.261], [8.013, 2.217, 9.874], [1.703, 2.555, 11.118], [7.364, 8.308, 6.039], [6.955, 9.714, 13.763], [2.105, 6.207, 7.61], [0.08, 4.029, 12.55], [8.967, 1.576, 5.773], [10.218, 1.48, 12.549], [4.511, 8.769, 7.315], [5.627, 8.612, 9.758], [7.072, 8.589, 7.622], [4.584, 9.181, 5.721], [8.25, 0.739, 10.677], [0.288, 9.686, 15.153], [1.116, 0.447, 8.071], [4.219, 2.409, 11.976], [8.209, 4.13, 6.463], [3.106, 8.949, 5.043], [9.72, 7.232, 13.361], [1.928, 2.204, 13.684], [6.613, 2.823, 10.276], [7.41, 8.531, 12.651], [8.014, 2.541, 6.695], [8.266, 6.064, 8.363], [8.983, 8.1, 12.261], [0.682, 6.831, 7.238], [0.907, 7.991, 6.16], [2.808, 0.161, 11.526], [4.229, 7.73, 9.997], [1.533, 2.036, 8.056], [9.05, 0.498, 12.104], [8.243, 2.182, 8.267], [2.015, 5.755, 10.411], [2.145, 10.183, 7.078], [6.48, 2.259, 6.287], [2.071, 9.557, 10.56], [10.131, 0.107, 7.508], [10.202, 5.732, 6.582], [5.46, 10.16, 13.516], [7.892, 6.78, 5.869], [8.597, 5.654, 6.813], [3.987, 2.076, 7.096], [8.492, 9.428, 5.631], [9.858, 5.51, 10.478], [0.887, 2.617, 12.532], [1.998, 6.506, 13.187], [9.244, 3.068, 10.496], [5.31, 1.259, 6.728], [0.48, 10.253, 5.072], [3.614, 1.754, 9.556], [3.064, 2.584, 8.294], [1.084, 10.382, 9.592], [4.113, 6.385, 9.14], [2.675, 5.5, 8.929], [2.246, 6.851, 11.665], [9.363, 4.341, 11.496], [8.951, 5.004, 17.399], [2.319, 2.709, 17.686], [1.912, 9.249, 21.143], [9.721, 9.534, 12.023], [7.142, 9.17, 17.335], [5.468, 8.128, 17.038], [8.911, 9.249, 21.142], [1.171, 7.9, 14.676], [1.805, 6.659, 18.729], [3.662, 8.923, 22.956], [5.658, 0.18, 17.16], [1.839, 5.218, 17.227], [0.126, 10.467, 19.302], [1.908, 1.276, 20.942], [0.244, 3.936, 17.524], [7.537, 2.457, 18.232], [3.712, 0.447, 19.224], [5.411, 3.997, 21.142], [7.215, 0.049, 19.289], [8.912, 4.001, 21.145], [5.202, 6.978, 18.75], [3.877, 7.29, 11.534], [3.661, 1.23, 22.896], [0.16, 6.482, 22.906], [3.663, 10.362, 21.425], [8.969, 0.035, 17.211], [7.162, 6.481, 22.901], [1.912, 4.001, 21.14], [8.844, 7.923, 17.188], [5.153, 3.094, 18.15], [0.144, 7.839, 19.037], [5.575, 1.273, 18.763], [0.164, 3.671, 22.955], [7.092, 7.821, 18.967], [5.411, 7.777, 22.532], [0.16, 10.364, 21.426], [6.978, 4.276, 17.572], [7.16, 3.671, 22.957], [0.046, 2.501, 18.926], [0.16, 8.925, 22.955], [8.909, 1.277, 20.945], [5.319, 5.34, 13.498], [3.655, 4.248, 17.43], [3.551, 5.404, 19.265], [3.393, 0.756, 15.586], [8.956, 1.233, 18.841], [8.881, 6.62, 18.798], [8.911, 7.777, 22.532], [8.912, 6.528, 20.948], [3.663, 6.481, 22.904], [5.411, 2.525, 22.531], [5.409, 1.276, 20.945], [0.161, 1.231, 22.898], [1.824, 1.196, 18.854], [7.16, 8.922, 22.956], [3.374, 7.94, 18.52], [5.409, 6.524, 20.948], [1.084, 7.573, 16.631], [8.911, 2.526, 22.531], [1.91, 7.778, 22.535], [1.704, 10.369, 17.342], [7.217, 5.296, 19.304], [0.162, 5.116, 21.432], [5.412, 9.247, 21.139], [3.662, 5.115, 21.43], [7.162, 1.23, 22.902], [0.016, 9.128, 17.464], [7.162, 5.113, 21.43], [1.91, 6.528, 20.951], [1.912, 2.526, 22.527], [7.163, 10.364, 21.428], [3.661, 3.672, 22.955], [8.202, 5.497, 14.048], [1.342, 1.147, 15.461], [4.357, 1.396, 13.909], [5.327, 5.536, 17.408], [0.17, 5.317, 19.301], [3.019, 8.392, 14.885], [3.754, 9.429, 16.67], [7.185, 9.048, 10.753], [10.489, 2.649, 16.1], [8.961, 10.488, 15.228], [6.929, 4.581, 15.543], [5.966, 3.82, 11.987], [7.991, 4.66, 12.271], [1.45, 8.275, 11.356], [5.925, 2.858, 13.901], [4.049, 6.899, 13.777]]}, "structure_after_r2SCAN": {"cell_angstrom": [10.5, 10.5, 28.0], "elements": "Si O O O O Si Si O O O Si O Si O O Si Si O Si Si O O O O O O O Si O O Si O O O O O O O Si O Si Si O O Si O Si O O O O Si O O O O Si O O O Si O O Si O O Si O O Si Si Si O O O O Hf O O Hf Hf O O O O O Hf O O O O O Hf O O O Hf O O O O O O Hf O O Hf Hf Hf O O O O O Hf O O Hf Hf Hf O O Hf O O Hf O O O O Hf Hf O O Hf O Hf O Hf Hf O Hf Hf O Li Lu Lu O O O Lu Li O Li O Lu O O O Li", "tags": "1111101001001000110101010100110100111100100110101001001000011110010110111121112112111211121211222122111121221212211111122222212121221122221222221111111111111111", "positions_angstrom": [[5.503, 4.177, 14.558], [7.155, 9.186, 15.091], [3.137, 8.887, 9.601], [7.932, 0.419, 13.354], [4.208, 3.55, 15.357], [1.683, 9.349, 5.766], [9.274, 6.668, 9.508], [3.358, 4.165, 8.362], [4.925, 0.256, 5.524], [8.571, 7.704, 10.557], [9.61, 0.079, 5.951], [5.833, 0.377, 7.991], [2.98, 1.756, 11.079], [0.012, 7.313, 8.643], [5.95, 8.423, 5.194], [5.747, 9.278, 8.261], [7.956, 2.223, 9.864], [1.573, 2.565, 11.096], [7.364, 8.308, 6.039], [6.775, 9.726, 13.637], [2.105, 6.207, 7.61], [-0.061, 4.033, 12.572], [8.967, 1.576, 5.773], [10.161, 1.45, 12.587], [4.511, 8.769, 7.315], [5.613, 8.622, 9.758], [7.072, 8.589, 7.622], [4.584, 9.181, 5.721], [8.19, 0.756, 10.674], [0.037, 9.465, 15.001], [1.116, 0.447, 8.071], [4.079, 2.481, 11.965], [8.209, 4.13, 6.463], [3.106, 8.949, 5.043], [9.563, 7.178, 13.249], [1.838, 2.266, 13.671], [6.525, 2.808, 10.182], [7.272, 8.578, 12.499], [8.014, 2.541, 6.695], [8.266, 6.064, 8.363], [8.846, 8.105, 12.183], [0.682, 6.831, 7.238], [0.907, 7.991, 6.16], [2.694, 0.189, 11.547], [4.208, 7.75, 10.012], [1.533, 2.036, 8.056], [8.981, 0.49, 12.111], [8.243, 2.182, 8.267], [1.983, 5.717, 10.382], [2.145, 10.183, 7.078], [6.48, 2.259, 6.287], [2.026, 9.558, 10.573], [10.131, 0.107, 7.508], [10.202, 5.732, 6.582], [5.334, 10.301, 13.373], [7.892, 6.78, 5.869], [8.597, 5.654, 6.813], [3.987, 2.076, 7.096], [8.492, 9.428, 5.631], [9.833, 5.533, 10.484], [0.781, 2.645, 12.527], [1.869, 6.366, 13.094], [9.154, 3.097, 10.508], [5.31, 1.259, 6.728], [0.48, 10.253, 5.072], [3.555, 1.75, 9.576], [3.064, 2.584, 8.294], [1.05, 10.362, 9.577], [4.104, 6.406, 9.141], [2.675, 5.5, 8.929], [2.188, 6.82, 11.623], [9.264, 4.386, 11.488], [8.722, 4.745, 17.259], [2.074, 2.483, 17.513], [1.646, 8.98, 20.935], [9.631, 9.52, 11.97], [6.884, 8.94, 17.159], [5.211, 7.907, 16.866], [8.645, 8.98, 20.934], [0.965, 7.712, 14.546], [1.558, 6.408, 18.52], [3.396, 8.653, 22.748], [5.414, -0.028, 16.957], [1.619, 4.972, 16.989], [-0.14, 10.212, 19.1], [1.642, 1.007, 20.734], [0.026, 3.687, 17.328], [7.266, 2.187, 17.989], [3.453, 0.189, 18.991], [5.145, 3.728, 20.934], [6.952, -0.204, 19.084], [8.646, 3.732, 20.937], [4.958, 6.72, 18.552], [3.815, 7.274, 11.527], [3.395, 0.961, 22.688], [-0.106, 6.213, 22.698], [3.397, 10.092, 21.217], [8.717, -0.202, 17.041], [6.896, 6.212, 22.693], [1.647, 3.731, 20.932], [8.594, 7.684, 16.99], [4.897, 2.883, 18.04], [-0.114, 7.585, 18.851], [5.32, 1.037, 18.573], [-0.102, 3.402, 22.747], [6.849, 7.565, 18.771], [5.145, 7.507, 22.324], [-0.106, 10.094, 21.218], [6.73, 4.032, 17.405], [6.894, 3.402, 22.749], [-0.214, 2.247, 18.724], [-0.105, 8.655, 22.747], [8.643, 1.008, 20.737], [5.116, 5.294, 13.456], [3.425, 3.996, 17.232], [3.291, 5.123, 19.047], [3.148, 0.552, 15.408], [8.695, 0.997, 18.648], [8.64, 6.376, 18.596], [8.645, 7.508, 22.324], [8.647, 6.259, 20.74], [3.397, 6.211, 22.696], [5.145, 2.256, 22.323], [5.143, 1.007, 20.737], [-0.105, 0.961, 22.69], [1.559, 0.952, 18.653], [6.894, 8.653, 22.748], [3.129, 7.681, 18.374], [5.143, 6.255, 20.74], [0.862, 7.339, 16.484], [8.646, 2.256, 22.323], [1.644, 7.509, 22.327], [1.435, 10.155, 17.139], [6.93, 5.052, 19.1], [-0.104, 4.846, 21.224], [5.146, 8.978, 20.931], [3.396, 4.845, 21.222], [6.896, 0.96, 22.694], [-0.245, 8.896, 17.292], [6.896, 4.843, 21.222], [1.644, 6.259, 20.743], [1.646, 2.256, 22.319], [6.897, 10.094, 21.22], [3.395, 3.402, 22.747], [8.035, 5.462, 14.024], [1.1, 0.916, 15.234], [4.212, 1.541, 13.957], [5.059, 5.301, 17.175], [-0.048, 5.058, 19.097], [2.804, 8.233, 14.767], [3.511, 9.267, 16.547], [7.208, 9.21, 10.647], [10.242, 2.403, 15.911], [8.742, 10.331, 15.138], [6.821, 4.543, 15.419], [5.839, 3.864, 11.847], [7.863, 4.745, 12.184], [1.408, 8.257, 11.342], [5.983, 2.859, 13.683], [3.888, 6.836, 13.77]]}, "run_times": ["melt and quench of 2 cells with the learned potential PET-MAD, 64 runs (160 atoms): 1,886 to 5,383 s each on 4 vCPUs (AMD EPYC, Intel Xeon).", "r²SCAN relaxation, 128 runs (160 atoms): 102 to 1,441 s each on 16 vCPUs (AMD EPYC, Intel Xeon).", "HSE06 single point, 4 runs (160 atoms): 375 to 519 s each on 16 vCPUs (AMD EPYC)."]}